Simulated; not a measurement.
{"reaction": "ZnBr2 + HF → ZnFBr + HBr", "what": "Exchange of Br in zinc dibromide with HF, in the gas", "about": "Each species is calculated as one uncharged molecule in vacuum, in its lowest form found, whatever its form in a real solid, liquid or vapour. Molecules are chosen to fill series, and some have never been made.", "series": ["Exchange of X in ZnX2 with HF, in the gas", "Exchange of Br in ZnBr2 with a co-reactant, in the gas"], "method": {"program": "The DFT code, in Gaussian basis sets, with all electrons and scalar relativity (X2C).", "structures": "Shapes, conformers and spins were searched with the learned potential OrbMol-v2. The lowest few of each spin were then relaxed in PBE0-D3(BJ), which also gave the harmonic vibrations. That used x2c-TZVPPall on C and H, and the energies' basis on other atoms.", "energies": "Single points on those structures, each with a search for lower electronic states, in x2c-TZVPPall (quadruple zeta from K on) with added diffuse functions, and with no counterpoise correction. Open shells are unrestricted, and so is a singlet where that lowers it. Each species has the spin that is lowest in ωB97M-V, which is the main method. ωB97M(2) is a double hybrid.", "CCSD(T)": "On restricted Hartree–Fock orbitals, in x2c-TZVPPall, plus MP2's change on going to x2c-QZVPPall with added diffuse functions. Hf to Hg instead have cc-pwCVTZ-PP and cc-pwCVQZ-PP, with core potentials. The valence is correlated, with any shells just under it, and the rest is frozen. It isn't extrapolated to a complete basis.", "thermal_terms": "An ideal gas at 1 bar, of rigid rotors with PBE0-D3(BJ)'s unscaled harmonic vibrations. The entropy of modes under about 100 cm⁻¹ is damped by Grimme's formula. Only one conformer counts, so entropies and free energies of floppy molecules are rough. All the methods share these terms, and the spin–orbit shift.", "charges_and_bond_orders": "Intrinsic charges and spin populations come from the DFT code's own form of intrinsic atomic orbitals, and bond orders are Wiberg–Mayer indices in similar orbitals.", "spin_orbit_coupling": "Only degenerate radicals' first-order lowering is counted, from their PBE0 orbitals, or for a free atom from the DFT code's built-in PBE atom."}, "check_against_measurements": "This reaction counts as unchecked, as the check had too few cases like it. On 30 measured exchange enthalpies (nearly all the mean, per ligand, of replacing all of a centre's halides, methyls or hydrides with HF or water), ωB97M-V is off by a mean of 5 kJ/mol (11%), and passes the marks that were set beforehand.", "check_of_the_search": "Of 139 random reactions that were searched again, with 2.5 times the effort and other random starts, 0 of 263 species and 2 of 32 saddles came out over 4 kJ/mol lower. The largest fall in a barrier was 41 kJ/mol (13%). The reaction enthalpies moved by a mean of 0.1 kJ/mol (0.04%). That leaves out 1 whose repeat hadn't ended.", "products_less_reactants": {"enthalpy_at_298_K_kJ_per_mol": {"ωB97M-V": 73.2, "PBE0-D3(BJ)": 79.8, "r²SCAN-D4": 70.3, "ωB97M(2)": 76.4, "CCSD(T)": 76.8}, "agreement": "The 5 values agree on its sign. They span 9 kJ/mol, or 13% of ωB97M-V's.", "its_parts_kJ_per_mol": {"ωB97M-V electronic energy": 80.6, "spin–orbit shift": 0.0, "PBE0-D3(BJ) zero-point energy": -6.1, "heating to 298 K": -1.3}, "PBE0-D3(BJ)_entropy_at_298_K_J_per_mol_K": 11, "ωB97M-V_Gibbs_energy_at_1_bar_kJ_per_mol": {"298 K": 70, "500 K": 67, "700 K": 64}, "D3(BJ)_dispersion's_part_of_PBE0's_value_kJ_per_mol": 2.3}, "barrier": {"path": "One step, in the reactant's spin, in which one molecule of the co-reactant binds to the centre, and passes a hydrogen to the leaving ligand's donor atom. No other mechanism was searched, and one may be faster. Any complex of the two reactants isn't calculated here. Where a Lewis acid meets a base such as NH3 or H2O, the barrier from their complex can be higher by 100 kJ/mol or more.", "search": "It's the lowest found in 16 tries with the learned potential OrbMol-v2, refined in PBE0-D3(BJ). It was followed downhill to both sides in PBE0-D3(BJ) too.", "check_against_measurements": "This kind of step is unchecked, as the check had no such case. A check on 9 measured activation energies (of β-hydride elimination from alkyls of B, Al and Ga, and of the decay of SiH4, Si2H6 and GeH4) missed its marks, as only 5 gave a saddle in PBE0. With ωB97M-V added for such saddles, 9 of the same cases give one, and ωB97M-V is off by a mean of 10 kJ/mol (6.3%), and most on Si2H6, whose saddle lies under its products. Its changes between like molecules are 83% off, and too few are clear for a verdict.", "notes": ["In enthalpy the saddle lies below the separate products, so parting those takes more than this barrier."], "from_the_separate_reactants_to_the_saddle_without_tunnelling": {"enthalpy_at_298_K_kJ_per_mol": {"ωB97M-V": 47.2, "PBE0-D3(BJ)": 48.1, "r²SCAN-D4": 34.9, "ωB97M(2)": 50.9, "CCSD(T)": 48.6}, "agreement": "The 5 values agree on its sign. They span 16 kJ/mol, or 34% of ωB97M-V's.", "its_parts_kJ_per_mol": {"ωB97M-V electronic energy": 55.9, "spin–orbit shift": 0.0, "PBE0-D3(BJ) zero-point energy": -3.3, "heating to 298 K": -5.3}, "PBE0-D3(BJ)_entropy_at_298_K_J_per_mol_K": -114, "ωB97M-V_Gibbs_energy_at_1_bar_kJ_per_mol": {"298 K": 81, "500 K": 105, "700 K": 128}, "D3(BJ)_dispersion's_part_of_PBE0's_value_kJ_per_mol": -4.0}, "saddle_in_PBE0-D3(BJ)": {"imaginary_wavenumber_cm⁻¹": 51, "breaking": [{"bond": "F–H", "length_Å": 1.669, "order": 0.11}, {"bond": "Zn–Br", "length_Å": 2.74, "order": 0.13}], "forming": [{"bond": "Br–H", "length_Å": 1.47, "order": 0.83}, {"bond": "Zn–F", "length_Å": 1.796, "order": 0.27}], "moving_hydrogen's_intrinsic_charge_e": 0.23, "centre's_intrinsic_charge_e": 1.39, "atoms_Å": "Zn 0.000 0.000 0.000; Br -1.370 -0.947 1.443; Br 2.233 -1.306 -0.902; F 0.733 1.195 -1.123; H 1.923 0.051 -1.375"}}, "rates": {"method": "Transition-state theory for this one path, with no tunnelling or recrossing, for a free precursor molecule in 100 Pa of the co-reactant. It's capped where the step or its reverse would outrun the collisions of hard spheres 5 Å across. Where the two bind by over about 90 kJ/mol, most of the precursor can be held as their complex, and reacts more slowly than this. It's the forward rate alone, in the high-pressure limit, so a small molecule at a reactor's pressure can be far slower, and a surface far faster. The rates aren't checked against measurements, and an error of 10 kJ/mol changes one 8-fold at 300 °C. The methods share their entropies, whose error can be tenfold too, and isn't in the spread.", "200 °C": {"log10_of_the_rate_per_s": {"ωB97M-V": -1.2, "PBE0-D3(BJ)": -1.5, "r²SCAN-D4": -0.4, "ωB97M(2)": -1.6, "CCSD(T)": -1.4}, "spread_across_methods_in_powers_of_ten": 1.2, "in_ωB97M-V": {"set_by": "the saddle", "ΔH_kJ_per_mol": 46, "log10_of_the_prefactor_of_exp(−ΔH/RT)_per_s": 3.9}}, "300 °C": {"log10_of_the_rate_per_s": {"ωB97M-V": -0.3, "PBE0-D3(BJ)": -0.3, "r²SCAN-D4": 0.9, "ωB97M(2)": -0.6, "CCSD(T)": -0.4}, "spread_across_methods_in_powers_of_ten": 1.5, "in_ωB97M-V": {"set_by": "the saddle", "ΔH_kJ_per_mol": 46, "log10_of_the_prefactor_of_exp(−ΔH/RT)_per_s": 3.9}}, "400 °C": {"log10_of_the_rate_per_s": {"ωB97M-V": 0.4, "PBE0-D3(BJ)": 0.4, "r²SCAN-D4": 1.4, "ωB97M(2)": 0.1, "CCSD(T)": 0.3}, "spread_across_methods_in_powers_of_ten": 1.2, "in_ωB97M-V": {"set_by": "the saddle", "ΔH_kJ_per_mol": 46, "log10_of_the_prefactor_of_exp(−ΔH/RT)_per_s": 4.0}}}, "species": [{"species": "ZnBr2", "name": "zinc dibromide", "formula": "Br2Zn", "spin": "singlet", "starts_relaxed": {"by the learned potential": 8, "by DFT, until clearly higher": 3}, "in_PBE0-D3(BJ)": {"bonds_to_the_centre": [{"ligand": "Br", "count": 2, "distances_Å": {"Zn–Br": 2.203}, "bond_order": 0.55, "relaxed_force_constant_N_per_m": 229, "ligand's_intrinsic_charge_e": -0.63}], "angles_degrees": {"Br–Zn–Br": [180]}, "centre's_charge_e": {"intrinsic": 1.27, "Bader": 0.97}, "dipole_moment_D": 0.0, "highest_filled_level_eV": -8.56, "orbital_gap_eV": 6.74, "zero_point_energy_kJ_per_mol": 4.8, "entropy_at_298_K_J_per_mol_K": 295, "strongest_harmonic_infrared_bands_[cm⁻¹,km/mol]": [[406, 55]], "atoms_Å": "Zn 0.000 0.000 0.000; Br -1.886 0.388 1.071; Br 1.885 -0.388 -1.071"}}, {"species": "HF", "name": "hydrogen fluoride", "formula": "HF", "smiles": "F", "spin": "singlet"}, {"species": "ZnFBr", "name": "bromofluorozinc", "formula": "BrFZn", "spin": "singlet", "starts_relaxed": {"by the learned potential": 8, "by DFT, until clearly higher": 3}, "in_PBE0-D3(BJ)": {"bonds_to_the_centre": [{"ligand": "F", "count": 1, "distances_Å": {"Zn–F": 1.729}, "bond_order": 0.36, "relaxed_force_constant_N_per_m": 415, "ligand's_intrinsic_charge_e": -0.79}, {"ligand": "Br", "count": 1, "distances_Å": {"Zn–Br": 2.187}, "bond_order": 0.61, "relaxed_force_constant_N_per_m": 241, "ligand's_intrinsic_charge_e": -0.61}], "angles_degrees": {"Br–Zn–F": [180]}, "centre's_charge_e": {"intrinsic": 1.4, "Bader": 1.17}, "dipole_moment_D": 0.95, "highest_filled_level_eV": -8.87, "orbital_gap_eV": 7.01, "zero_point_energy_kJ_per_mol": 7.6, "entropy_at_298_K_J_per_mol_K": 281, "strongest_harmonic_infrared_bands_[cm⁻¹,km/mol]": [[127, 40], [310, 4], [704, 96]], "atoms_Å": "Zn 0.000 0.000 0.000; F -1.320 0.585 0.952; Br 1.668 -0.739 -1.205"}}, {"species": "HBr", "name": "hydrogen bromide", "formula": "HBr", "smiles": "Br", "spin": "singlet"}], "run_times": ["search over shapes, conformers and spins, with the learned potential OrbMol-v2, 4 runs (2 to 3 atoms): 10 s each on 4 vCPUs (AMD EPYC, Intel Xeon).", "PBE0-D3(BJ) relaxations and vibrations, in the DFT code, 4 runs (2 to 3 atoms): 4 to 164 s each on 4 vCPUs (AMD EPYC).", "single points in four functionals, with PBE0's charges and bond orders, in the DFT code, 5 runs (2 to 5 atoms): 9 to 87 s each on 4 vCPUs (AMD EPYC).", "CCSD(T) in a triple-zeta basis, and MP2 in a quadruple-zeta one, in the DFT code, 3 runs (3 to 5 atoms): 13 to 69 s each on 8 vCPUs (AMD EPYC).", "CCSD(T) in a triple-zeta basis, and MP2 in a quadruple-zeta one, in the DFT code, 2 runs (2 atoms): 3 s each on 4 vCPUs (AMD EPYC).", "search for the saddle point, with the learned potential OrbMol-v2 (5 atoms): 75 s on 4 vCPUs (AMD EPYC).", "PBE0-D3(BJ) saddle search and vibrations, in the DFT code (5 atoms): 302 s on 4 vCPUs (AMD EPYC)."]}